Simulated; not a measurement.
{"formula": "Rb4CuHg3F12", "space_group": "I4/mmm", "property": "band gap", "method": {"name": "HSE06, without phonons or spin–orbit coupling, but for the values that name the coupling", "program": "dft", "known_error": "In our tests on 44 magnetic insulators of 3d metals, HSE06 missed the measured gap, mostly an edge of absorption, by 0.7 eV on average, and was usually too wide."}, "notes": ["Excitations within a partly filled d shell can absorb light far below this gap.", "That is with the moments along c, and is only an estimate, since a magnet's band edges may be other states in the two methods.", "The remaining notes are on the crystal's structure and ground state.", "r²SCAN can choose the wrong magnetic order, or give one to a crystal that really has none."], "caution": "The crystal's structure or ground state is in some doubt; see the notes after the results.", "values": {"band_gap_eV": 2.76, "gap_type": null, "least_direct_gap_eV": null, "band_gap_with_spin_orbit_eV": 2.75, "sizes_of_the_largest_moments_within_atomic_spheres_μB": {"Cu": 0.82}}, "structure": {"cell": {"a": 8.842, "c": 9.049}, "sites": [["Rb", "8f", 0.25, 0.25, 0.25], ["Cu", "2a", 0, 0, 0], ["Hg", "2b", 0, 0, 0.5], ["Hg", "4c", 0, 0.5, 0], ["F", "4d", 0, 0.5, 0.25], ["F", "4e", 0, 0, 0.2593], ["F", "8i", 0.2186, 0, 0], ["F", "8j", 0.2412, 0.5, 0]], "relaxed_in": "r²SCAN", "starting_structure": "a calculated one from the Alexandria database"}, "ground_state": {"method": "r²SCAN", "program": "dft", "energy_above_hull_meV_per_atom": 18, "band_gap_eV": 1.14, "band_gap_with_spin_orbit_eV": 1.12, "magnetic_order": "antiferromagnetic", "kind_of_order_is_decided_in_this_method": false}, "notes_on_the_results": {"notes": ["Whether the gap is direct is left open, since the calculated cell, of 40 atoms, is nearly 8 copies of a smaller one, whose bands it folds together.", "The gap with spin–orbit coupling is HSE06's, less the 0.01 eV that the coupling takes from the gap in r²SCAN on this structure.", "The remaining notes are on the crystal's structure and ground state.", "The crystal's relaxation began in space group Im-3m with 20 atoms in the primitive cell, and didn't keep that symmetry.", "The magnetic order is undecided, since the lowest states are too close to rank with confidence."]}, "run_times": {"this_property": ["HSE06 single point with band energies (40 atoms, 16 k-points, bands at 5 k-points, spin-polarised): 2.3 min on 32 vCPUs (Intel Xeon)."]}}